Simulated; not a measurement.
{"series": "decomposition of an adsorbed fragment, as the site changes (reaction: SiH₂* → SiH* + H*; crystal: Si; face: (001)-2×1; cover of the other sites: none; top layers: with its top layer of Ge)", "what_changes": "the site", "about": "These values are gathered from the members' own records, and the series may have further members that aren't given here. A pair of members is compared in the methods that have both. The methods disagree on it if two put it in opposite orders, each by more than any stated margin, and it's otherwise too close to tell if one is within that margin. Signs are counted likewise. A percentage is null where the mean size is within the margin. Agreement between methods doesn't show that they're right.", "quantities": [{"quantity": "the barrier from the lowest earlier minimum on the surface to the saddle, in eV", "methods_and_checks": ["Plane-wave PAW DFT on slabs in the DFT code, with no zero-point terms. A learned potential proposed the structures, r²SCAN+rVV10 converged them, and any other method is a single point on those. This sort of step missed our check against measurements. Against a barrier that we estimated from the measured lifetime of SiH₃ on Si(001) and an assumed prefactor, with zero-point terms added and the lowest of our mechanisms, r²SCAN+rVV10 was 0.34 eV too low (36% of its size). On the same structures the error was 0.34 eV (37%) in HSE06-D3(BJ), 0.53 eV (56%) in rev-vdW-DF2, 0.40 eV (43%) in RPBE. RPBE has no dispersion term, so can put a state that dispersion binds, as it does a large adsorbed molecule, far too high. The methods' agreement is therefore also counted without it."], "members": [{"member": "bridging neighbouring atoms of two dimers in one row (Ge and Ge)", "r²SCAN+rVV10": 1.21, "HSE06-D3(BJ)": 1.25, "rev-vdW-DF2": 1.15, "RPBE": 1.21}, {"member": "bridging the two atoms of one dimer (Ge and Ge)", "note": "Its own record lists a doubt.", "r²SCAN+rVV10": 1.31, "HSE06-D3(BJ)": 1.42, "rev-vdW-DF2": 1.27, "RPBE": 1.3}], "agreement": {"margin": 0.03, "all methods but RPBE": {"on_each_member's_sign": {"agree": 2, "disagree": 0}, "on_each_pair's_order": {"agree": 1, "disagree": 0}}, "all methods": {"on_each_member's_sign": {"agree": 2, "disagree": 0}, "on_each_pair's_order": {"agree": 1, "disagree": 0}}, "HSE06-D3(BJ) against r²SCAN+rVV10": {"on_each_member's_sign": {"agree": 2, "disagree": 0}, "on_each_pair's_order": {"agree": 1, "disagree": 0}, "mean_difference": 0.075, "mean_absolute_difference_as_percent_of_the_mean_size": 6.0, "mean_absolute_difference_in_changes_between_members_as_percent_of_their_mean_size": 70.0}, "rev-vdW-DF2 against r²SCAN+rVV10": {"on_each_member's_sign": {"agree": 2, "disagree": 0}, "on_each_pair's_order": {"agree": 1, "disagree": 0}, "mean_difference": -0.05, "mean_absolute_difference_as_percent_of_the_mean_size": 4.0, "mean_absolute_difference_in_changes_between_members_as_percent_of_their_mean_size": 20.0}, "RPBE against r²SCAN+rVV10": {"on_each_member's_sign": {"agree": 2, "disagree": 0}, "on_each_pair's_order": {"agree": 1, "disagree": 0}, "mean_difference": -0.005, "mean_absolute_difference_as_percent_of_the_mean_size": 0.4, "mean_absolute_difference_in_changes_between_members_as_percent_of_their_mean_size": 10.0}}}, {"quantity": "the largest rise on the whole way from the reactants to the products, any desorption included, in eV", "methods_and_checks": ["Plane-wave PAW DFT on slabs in the DFT code, with no zero-point terms. A learned potential proposed the structures, r²SCAN+rVV10 converged them, and any other method is a single point on those. This sort of step missed our check against measurements. Against a barrier that we estimated from the measured lifetime of SiH₃ on Si(001) and an assumed prefactor, with zero-point terms added and the lowest of our mechanisms, r²SCAN+rVV10 was 0.34 eV too low (36% of its size). On the same structures the error was 0.34 eV (37%) in HSE06-D3(BJ), 0.53 eV (56%) in rev-vdW-DF2, 0.40 eV (43%) in RPBE. RPBE has no dispersion term, so can put a state that dispersion binds, as it does a large adsorbed molecule, far too high. The methods' agreement is therefore also counted without it."], "members": [{"member": "bridging neighbouring atoms of two dimers in one row (Ge and Ge)", "r²SCAN+rVV10": 1.21, "HSE06-D3(BJ)": 1.25, "rev-vdW-DF2": 1.15, "RPBE": 1.21}, {"member": "bridging the two atoms of one dimer (Ge and Ge)", "note": "Its own record lists a doubt.", "r²SCAN+rVV10": 1.31, "HSE06-D3(BJ)": 1.42, "rev-vdW-DF2": 1.27, "RPBE": 1.3}], "agreement": {"margin": 0.03, "all methods but RPBE": {"on_each_member's_sign": {"agree": 2, "disagree": 0}, "on_each_pair's_order": {"agree": 1, "disagree": 0}}, "all methods": {"on_each_member's_sign": {"agree": 2, "disagree": 0}, "on_each_pair's_order": {"agree": 1, "disagree": 0}}, "HSE06-D3(BJ) against r²SCAN+rVV10": {"on_each_member's_sign": {"agree": 2, "disagree": 0}, "on_each_pair's_order": {"agree": 1, "disagree": 0}, "mean_difference": 0.075, "mean_absolute_difference_as_percent_of_the_mean_size": 6.0, "mean_absolute_difference_in_changes_between_members_as_percent_of_their_mean_size": 70.0}, "rev-vdW-DF2 against r²SCAN+rVV10": {"on_each_member's_sign": {"agree": 2, "disagree": 0}, "on_each_pair's_order": {"agree": 1, "disagree": 0}, "mean_difference": -0.05, "mean_absolute_difference_as_percent_of_the_mean_size": 4.0, "mean_absolute_difference_in_changes_between_members_as_percent_of_their_mean_size": 20.0}, "RPBE against r²SCAN+rVV10": {"on_each_member's_sign": {"agree": 2, "disagree": 0}, "on_each_pair's_order": {"agree": 1, "disagree": 0}, "mean_difference": -0.005, "mean_absolute_difference_as_percent_of_the_mean_size": 0.4, "mean_absolute_difference_in_changes_between_members_as_percent_of_their_mean_size": 10.0}}}, {"quantity": "the reaction energy, in eV", "methods_and_checks": ["Plane-wave PAW DFT on slabs in the DFT code, with no zero-point terms. A learned potential proposed the structures, r²SCAN+rVV10 converged them, and any other method is a single point on those. This sort of step missed our check against measurements. Against a barrier that we estimated from the measured lifetime of SiH₃ on Si(001) and an assumed prefactor, with zero-point terms added and the lowest of our mechanisms, r²SCAN+rVV10 was 0.34 eV too low (36% of its size). On the same structures the error was 0.34 eV (37%) in HSE06-D3(BJ), 0.53 eV (56%) in rev-vdW-DF2, 0.40 eV (43%) in RPBE. RPBE has no dispersion term, so can put a state that dispersion binds, as it does a large adsorbed molecule, far too high. The methods' agreement is therefore also counted without it."], "members": [{"member": "bridging neighbouring atoms of two dimers in one row (Ge and Ge)", "r²SCAN+rVV10": -0.28, "HSE06-D3(BJ)": -0.24, "rev-vdW-DF2": -0.21, "RPBE": -0.14}, {"member": "bridging the two atoms of one dimer (Ge and Ge)", "note": "Its own record lists a doubt.", "r²SCAN+rVV10": 0.49, "HSE06-D3(BJ)": 0.58, "rev-vdW-DF2": 0.65, "RPBE": 0.67}], "agreement": {"margin": 0.03, "all methods but RPBE": {"on_each_member's_sign": {"agree": 2, "disagree": 0}, "on_each_pair's_order": {"agree": 1, "disagree": 0}}, "all methods": {"on_each_member's_sign": {"agree": 2, "disagree": 0}, "on_each_pair's_order": {"agree": 1, "disagree": 0}}, "HSE06-D3(BJ) against r²SCAN+rVV10": {"on_each_member's_sign": {"agree": 2, "disagree": 0}, "on_each_pair's_order": {"agree": 1, "disagree": 0}, "mean_difference": 0.065, "mean_absolute_difference_as_percent_of_the_mean_size": 16.9, "mean_absolute_difference_in_changes_between_members_as_percent_of_their_mean_size": 6.5}, "rev-vdW-DF2 against r²SCAN+rVV10": {"on_each_member's_sign": {"agree": 2, "disagree": 0}, "on_each_pair's_order": {"agree": 1, "disagree": 0}, "mean_difference": 0.115, "mean_absolute_difference_as_percent_of_the_mean_size": 29.9, "mean_absolute_difference_in_changes_between_members_as_percent_of_their_mean_size": 11.7}, "RPBE against r²SCAN+rVV10": {"on_each_member's_sign": {"agree": 2, "disagree": 0}, "on_each_pair's_order": {"agree": 1, "disagree": 0}, "mean_difference": 0.16, "mean_absolute_difference_as_percent_of_the_mean_size": 41.6, "mean_absolute_difference_in_changes_between_members_as_percent_of_their_mean_size": 5.2}}}]}